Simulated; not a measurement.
{"formula": "V12PdSi3", "space_group": "Pmmm", "property": "relaxed structure and formation energy", "method": {"name": "r²SCAN", "program": "dft", "known_error": "On magnetic metals in our tests, it missed measured formation enthalpies by 0.08 eV per atom and volumes by 2% on average. Its competing phases and elements may have used any of our builds. Put on one zero, their energies agreed within 0.13 meV per atom in nine of ten, but about one magnetic run in fifty ended in another state."}, "notes": ["A learned potential took the relaxation's first steps, and DFT finished it. No distortion of lower symmetry was looked for, except any that an order of spins or orbitals brings, so the crystal may be unstable against one.", "The hull is built from a list of measured and predicted phases of these elements, in the same method. Most of those were relaxed by a learned potential and then loosely by DFT, which in a few left the potential's cell as it was.", "In our tests the cohesive energies of 22 transition metals missed by 0.4 eV per atom on average, and a compound carries its elements' errors in proportion.", "The states at the Fermi level are averaged over about 0.1 eV.", "A label such as V1 counts that element's sites, in the structure's order.", "The formation energy is relative to bcc V, fcc Pd (ferromagnetic in r²SCAN, unlike the real metal; the moments lower that metal by about 10 meV per Pd atom) and diamond Si.", "Our list of phases has no other structure of this formula, so none was compared."], "caution": "Some of these results are doubtful; see the notes after them.", "values": {"formation_energy_eV_per_atom": -0.414, "energy_above_hull_meV_per_atom": 9, "cohesive_energy_eV_per_atom": 5.05, "band_gap_eV": 0.0, "states_at_fermi_level_per_eV_per_atom": 1.04, "unenhanced_sommerfeld_coefficient_mJ_per_K2_per_mol_of_atoms": 2.45, "density_g_per_cm3": 6.4, "volume_Å3_per_atom": 13.0, "magnetic_order": "antiferromagnetic", "kind_of_order_is_decided_in_this_method": false, "net_moment_μB_per_formula_unit": 0.0, "dimensions_of_bonding": 3, "is_polar": false, "nearest_neighbours_Å": {"V–V": 2.28, "V–Si": 2.59, "V–Pd": 2.62}, "neighbours": {"V1 and V3": "10 V (2 at 2.28 to 2.38 and 8 at 2.86 to 2.92 Å), 2 Pd at 2.62 to 2.64 Å and 2 Si at 2.64 to 2.65 Å", "V2 and V4": "10 V (2 at 2.33 to 2.45 and 8 at 2.83 to 2.90 Å) and 4 Si at 2.60 to 2.65 Å", "V5": "10 V (2 at 2.31 to 2.39 and 8 at 2.83 to 2.92 Å), 3 Si (1 at 2.59 and 2 at 2.62 Å) and 1 Pd at 2.68 Å", "Pd": "12 V (4 at 2.62, 4 at 2.64 and 4 at 2.68 Å) [icosahedron]", "Si1 and Si2": "12 V at 2.59 to 2.65 Å [icosahedron]"}, "lowest_mixture_of_other_formulas": [{"formula": "V3Si", "space_group": "Pm-3n", "share_of_atoms": 0.469, "formation_energy_eV_per_atom": -0.509, "structure_is_from": "the Materials Project"}, {"formula": "V13Si3", "space_group": "Fm-3", "share_of_atoms": 0.375, "formation_energy_eV_per_atom": -0.395, "structure_is_from": "our own calculations"}, {"formula": "V3Pd2", "space_group": "I4/mmm", "share_of_atoms": 0.156, "formation_energy_eV_per_atom": -0.228, "structure_is_from": "OQMD"}], "energy_above_that_mixture_meV_per_atom": 9}, "structure": {"cell": {"a": 4.702, "b": 4.707, "c": 9.398}, "sites": [["V", "2m", 0, 0.2467, 0], ["V", "2n", 0, 0.25, 0.5], ["V", "2s", 0.5, 0, 0.1213], ["V", "2s", 0.5, 0, 0.3695], ["V", "4x", 0.2461, 0.5, 0.2553], ["Pd", "1f", 0.5, 0.5, 0], ["Si", "1h", 0.5, 0.5, 0.5], ["Si", "2q", 0, 0, 0.2521]], "relaxed_in": "r²SCAN", "before_relaxation": {"source": "a calculated one from the Alexandria database", "space_group": "Pmmm", "cell": {"a": 4.728, "b": 4.74, "c": 9.459}, "sites": [["V", "2m", 0, 0.2468, 0], ["V", "2n", 0, 0.2486, 0.5], ["V", "2s", 0.5, 0, 0.1226], ["V", "2s", 0.5, 0, 0.3702], ["V", "4x", 0.246, 0.5, 0.2551], ["Pd", "1f", 0.5, 0.5, 0], ["Si", "1h", 0.5, 0.5, 0.5], ["Si", "2q", 0, 0, 0.2524]]}}, "notes_on_the_results": {"notes": ["The relaxed crystal is itself among the listed phases, one from Alexandria.", "The magnetic order is undecided, since the lowest states are too close to rank with confidence. DFT often gives a metal weak moments that the real one lacks, so this one's may not be real."]}, "run_times": {"relaxation_and_ground_state": ["The learned potential PET-OMat, first guess at the structure, which DFT may not use (16 atoms): 6 s on 4 vCPUs (AMD EPYC).", "r²SCAN single point, 6 runs (16 atoms): from 18 s (180 k-points, light settings) to 29 s (48 k-points, spin-polarised) on 4 vCPUs (AMD EPYC), summing to 2.4 min.", "r²SCAN single point, 15 runs: from 11 s (16 atoms, 180 k-points, spin-polarised, light settings) to 61 s (16 atoms, 448 k-points, spin-polarised) on 16 vCPUs, summing to 6.0 min.", "r²SCAN relaxation, 2 runs (16 atoms, 180 k-points): 13 s (2 steps) and 16 s (6 steps) on 16 vCPUs (AMD EPYC).", "r²SCAN single point with band energies (16 atoms, 448 k-points, bands at 203 k-points, spin-polarised): 93 s on 16 vCPUs (AMD EPYC).", "Together these used 2.3 vCPU-hours."]}}